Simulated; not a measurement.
{"formula": "Ca3Ga2P4", "space_group": "C2/c", "property": "Raman spectrum", "method": {"name": "harmonic modes at Γ, from force constants, Born charges and Raman tensors by perturbation theory in r²SCAN, with Placzek's formula for a powder's areas at 532 nm and 300 K, off resonance", "program": "The DFT code, with our own scripts for the modes, their symmetries and their areas", "known_error": "In our tests on 40 insulators, half of 110 measured Raman lines were met within 1.4%, and nine in ten within 7%; the line of largest area was the one that is measured strongest in 8 of 10 crystals (whose spectra we took from memory), and no efficiency was set against a measured one."}, "notes": ["Strongest means of largest area. Widths aren't calculated, and a narrow line may stand taller.", "Only a few kinds of bond are examined in naming a mode's motion, so it may also stretch others.", "The remaining notes are on the crystal's structure and ground state.", "The gap in r²SCAN is typically 20 to 30% too narrow, by our tests."], "caution": "Some of these results are doubtful; see the notes after them.", "values": {"lines_allowed_by_symmetry": 27, "strongest_line_cm-1": 316, "strongest_line_percent_of_area": 34, "strongest_line_efficiency_1e-9_per_cm_per_sr": 1300, "total_efficiency_1e-9_per_cm_per_sr": 3800, "lines": [{"frequency_cm-1": 77, "symmetry": "Ag", "area_percent_of_strongest": 7, "kinetic_energy_and_motion": "Ca 97%"}, {"frequency_cm-1": 95, "symmetry": "Bg", "area_percent_of_strongest": "<1", "kinetic_energy_and_motion": "Ca 71%, Ga 19%"}, {"frequency_cm-1": 95, "symmetry": "Ag", "area_percent_of_strongest": 17, "kinetic_energy_and_motion": "Ga 61%, P 27%"}, {"frequency_cm-1": 117, "symmetry": "Ag", "area_percent_of_strongest": 3, "kinetic_energy_and_motion": "Ga 71%, P 18%"}, {"frequency_cm-1": 119, "symmetry": "Bg", "area_percent_of_strongest": 4, "kinetic_energy_and_motion": "Ga 40%, Ca 38%, P 22%"}, {"frequency_cm-1": 129, "symmetry": "Bg", "area_percent_of_strongest": 4, "kinetic_energy_and_motion": "Ga 56%, P 24%, Ca 20%"}, {"frequency_cm-1": 139, "symmetry": "Ag", "area_percent_of_strongest": 9, "kinetic_energy_and_motion": "P 42%, Ca 34%, Ga 24%"}, {"frequency_cm-1": 141, "symmetry": "Bg", "area_percent_of_strongest": 2, "kinetic_energy_and_motion": "Ca 55%, P 34%"}, {"frequency_cm-1": 151, "symmetry": "Ag", "area_percent_of_strongest": 14, "kinetic_energy_and_motion": "Ga 45%, Ca 33%, P 21%"}, {"frequency_cm-1": 153, "symmetry": "Bg", "area_percent_of_strongest": 1, "kinetic_energy_and_motion": "P 61%, Ga 23%, Ca 16%"}, {"frequency_cm-1": 155, "symmetry": "Bg", "area_percent_of_strongest": 4, "kinetic_energy_and_motion": "Ga 49%, Ca 35%, P 16%"}, {"frequency_cm-1": 173, "symmetry": "Bg", "area_percent_of_strongest": 2, "kinetic_energy_and_motion": "Ca 87%"}, {"frequency_cm-1": 175, "symmetry": "Ag", "area_percent_of_strongest": 5, "kinetic_energy_and_motion": "P 53%, Ca 29%, Ga 18%"}, {"frequency_cm-1": 185, "symmetry": "Ag", "area_percent_of_strongest": 5, "kinetic_energy_and_motion": "Ca 77%, P 17%"}, {"frequency_cm-1": 191, "symmetry": "Bg", "area_percent_of_strongest": 2, "kinetic_energy_and_motion": "Ca 47%, P 28%, Ga 25%"}, {"frequency_cm-1": 203, "symmetry": "Ag", "area_percent_of_strongest": 28, "kinetic_energy_and_motion": "Ca 69%, P 19%"}, {"frequency_cm-1": 229, "symmetry": "Bg", "area_percent_of_strongest": 6, "kinetic_energy_and_motion": "Ca 60%, P 24%, Ga 16%"}, {"frequency_cm-1": 244, "symmetry": "Ag", "area_percent_of_strongest": 6, "kinetic_energy_and_motion": "P 62%, Ca 27%"}, {"frequency_cm-1": 252, "symmetry": "Bg", "area_percent_of_strongest": "<1", "kinetic_energy_and_motion": "P 50%, Ca 38%"}, {"frequency_cm-1": 276, "symmetry": "Bg", "area_percent_of_strongest": 13, "kinetic_energy_and_motion": "P 71%, Ca 19%; stretches Ga–P"}, {"frequency_cm-1": 278, "symmetry": "Ag", "area_percent_of_strongest": 17, "kinetic_energy_and_motion": "P 86%; stretches Ga–P"}, {"frequency_cm-1": 303, "symmetry": "Bg", "area_percent_of_strongest": "<1", "kinetic_energy_and_motion": "P 81%, Ga 15%; stretches Ga–P"}, {"frequency_cm-1": 316, "symmetry": "Ag", "area_percent_of_strongest": 100, "kinetic_energy_and_motion": "P 92%"}, {"frequency_cm-1": 329, "symmetry": "Ag", "area_percent_of_strongest": 26, "kinetic_energy_and_motion": "P 77%, Ga 21%; stretches Ga–P"}, {"frequency_cm-1": 335, "symmetry": "Bg", "area_percent_of_strongest": 4, "kinetic_energy_and_motion": "P 86%; stretches Ga–P"}, {"frequency_cm-1": 358, "symmetry": "Ag", "area_percent_of_strongest": 10, "kinetic_energy_and_motion": "P 84%; stretches Ga–P"}, {"frequency_cm-1": 377, "symmetry": "Bg", "area_percent_of_strongest": "<1", "kinetic_energy_and_motion": "P 85%; stretches Ga–P"}], "optical_modes_by_where_symmetry_allows_them": {"Raman": "13Ag + 14Bg", "infrared": "12Au + 12Bu"}, "mean_electronic_permittivity": 8.63}, "structure": {"cell": {"a": 12.619, "b": 9.851, "c": 6.454, "beta": 91.02}, "sites": [["Ca", "4e", 0, 0.1004, 0.25], ["Ca", "8f", 0.1215, 0.3728, 0.9759], ["Ga", "8f", 0.2026, 0.1213, 0.5918], ["P", "8f", 0.1141, 0.3279, 0.4785], ["P", "8f", 0.1539, 0.088, 0.9382]], "relaxed_in": "r²SCAN", "starting_structure": "a calculated one from the Materials Project"}, "ground_state": {"method": "r²SCAN", "program": "dft", "energy_above_hull_meV_per_atom": 0, "magnetic_order": "none"}, "notes_on_the_results": {"notes": ["In the vibration at 316 cm⁻¹, with the largest move of an atom taken as 0.1 Å, the first-order changes of length include 0.00 to +0.07 Å for Ga–P (2.35 to 2.43 Å long, and changing most at 2.35) and −0.08 to +0.07 Å for Ca–P (2.82 to 3.28 Å long, and changing most at 3.02).", "For the three strongest lines, the sites with at least 15% of the kinetic energy are: P2 (60%) and P1 (33%) in the Ag line at 316 cm⁻¹; Ca2 (49%) and Ca1 (21%) in the Ag line at 203 cm⁻¹; P1 (69%) and Ga (21%) in the Ag line at 329 cm⁻¹. An element's sites are numbered in the structure's order.", "With a least direct gap of only 1.41 eV in r²SCAN, the Raman strengths are rough, and in our test a gap of 1.2 eV gave ZnO the wrong strongest line. They grow fast as a gap narrows, so any error in the gap shows in them, and a laser of 2.33 eV that is near the real gap, or above it, gives other strengths, by resonance.", "A separate calculation of its harmonic spectrum, by frozen waves, found no imaginary mode at its own wavevectors."]}, "run_times": {"this_property": ["r²SCAN DFPT Γ-point phonons, permittivity and Born charges with their ground state (18 atoms, 72 k-points, further k-points of its own for the field's response): 3.2 min on 16 vCPUs (AMD EPYC).", "r²SCAN DFPT Raman tensors and χ⁽²⁾ with their ground state (18 atoms, 36 k-points, 288-point k-mesh for the density and further k-points of its own for the field's response): 16 min on 16 vCPUs (Intel Xeon).", "Together these used 5.0 vCPU-hours."]}}